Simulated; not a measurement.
{"formula": "ScP2Se6", "space_group": "R3", "property": "magnetic ground state among collinear orders", "method": {"name": "r²SCAN+rVV10", "program": "dft", "known_error": "On metals with no moment on V to Ni or in an f shell in our tests, it told rightly whether a magnet has a net moment or is an antiferromagnet in 4 of 7, gave moments to 7 of 18 that have no magnetic order, and made weak magnets' moments several times too large. Its competing phases and elements may have used one too. Put on one zero, their energies agreed within 0.13 meV per atom in nine of ten, but about one magnetic run in fifty ended in another state."}, "notes": ["The moments are spins alone, and a site's is that within a sphere whose radius is about 0.4 of its atom's shortest bond.", "A label such as Se1 counts that element's sites, in the structure's order."], "caution": "Some of these results are doubtful; see the notes after them.", "structure": {"cell": {"a": 6.343, "c": 20.06}, "sites": [["Sc", "3a", 0, 0, 0], ["P", "3a", 0, 0, 0.2769], ["P", "3a", 0, 0, 0.3892], ["Se", "9b", 0.0017, 0.3409, 0.7531], ["Se", "9b", 0.0037, 0.6583, 0.58]], "relaxed_in": "r²SCAN+rVV10", "starting_structure": "a calculated one from the Alexandria database"}, "values": {"magnetic_order": "ferromagnetic", "kind_of_order_is_decided_in_this_method": false, "net_moment_μB_per_formula_unit": 0.99, "magnetisation_T": 0.05, "site_moments_μB": {"Se1": 0.08, "Se2": 0.07}, "spin_polarisation_at_fermi_level_percent": -79, "whole_band_gap_of_the_insulating_spin_eV": 1.99, "list_of_orders": [{"order": "parallel spins", "energy_meV_per_magnetic_atom": 0}, {"order": "no moments", "energy_meV_per_magnetic_atom": 2.8}]}, "ground_state": {"method": "r²SCAN+rVV10", "program": "dft", "energy_above_hull_meV_per_atom": 45}, "notes_on_the_results": {"notes": ["By their coarse meshes of k-points, the list's energies can be several meV off.", "The polarisation is averaged over about 0.1 eV, and is negative since it favours the minority spin.", "The magnetic order is undecided, since the lowest states are too close to rank with confidence. One of them has no moments, and the values are for another. DFT often gives a metal weak moments that the real one lacks, so this one's may not be real.", "No state is clearly lower than this one, of those found from eight collinear starts. The list's distances and energies, per Se, are from rougher runs with fewer k-points, on the structure relaxed from parallel spins. With the two compared states relaxed and with the full k-points, the best other state lies 2.5 meV per Se higher. One rougher run, whose opposed spins are slight within the atomic spheres, ended 1.5 meV per Se above parallel spins, and isn't counted among the other states.", "It is a half-metal, with its gap in the majority spin. The polarisation's average reaches an edge of that gap, so the polarisation isn't a half-metal's 100% in the other spin, and the crystal may only be near one."]}}